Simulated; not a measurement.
{"formula": "V6Ru5Rh", "space_group": "C2/m", "property": "Bader charges", "method": {"name": "r²SCAN, with Bader's analysis of the density", "program": "our DFT code", "known_error": "In our tests on over 100 crystals, our DFT code's and VASP's mean charges of an element differed by 0.01 e in the median, and by about 0.3 e at most, in perchlorates, where our DFT code's match a calculation with all the electrons."}, "notes": ["Sites are numbered by element in the order of the structure's list, and are given only where an element's atoms differ by 0.05 e or more.", "A Bader charge is not an oxidation state: in a salt it's usually smaller, and in an alloy it also counts how the atoms share the space.", "Our own script averages the atoms' charges, and gives any maximum of the density on a bond between two like atoms of a non-metal or metalloid to those atoms.", "Electrons between the atoms, as in an electride, count as an atom's unless the density has a maximum there.", "The remaining notes are on the crystal's structure and ground state.", "r²SCAN can give a metal moments that are too large, or that the real one lacks, and can choose the wrong order."], "structure": {"cell": {"a": 13.298, "b": 5.769, "c": 4.339, "beta": 103.83}, "sites": [["V", "4g", 0, 0.2466, 0], ["V", "8j", 0.1773, 0.2495, 0.632], ["Ru", "2c", 0, 0, 0.5], ["Ru", "4i", 0.157, 0, 0.1118], ["Ru", "4i", 0.3445, 0, 0.888], ["Rh", "2d", 0, 0.5, 0.5]], "relaxed_in": "r²SCAN", "starting_structure": "a calculated one from the Alexandria database"}, "values": {"mean_charges_e": {"V": 1.09, "Ru": -1.09, "Rh": -1.09}, "charges_of_unlike_sites_e": {"V1": 1.15, "V2": 1.05, "Ru1": -0.97, "Ru2": -1.13, "Ru3": -1.1}, "mean_basin_volumes_Å3": {"V": 9.4, "Ru": 17.5, "Rh": 17.6}}, "ground_state": {"method": "r²SCAN", "program": "our DFT code", "energy_above_hull_meV_per_atom": 27, "magnetic_order": "antiferromagnetic"}, "run_times": {"this_property": ["Our DFT code, r²SCAN single point with Bader charges (24 atoms, 288 k-points, spin-polarised): 2.1 min on 16 vCPUs (AMD EPYC)."]}}